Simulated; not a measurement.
{"formula": "ZnNiTiO4", "space_group": "P4_122", "property": "relaxed structure and formation energy", "method": {"name": "r²SCAN+U (U = 2.4 eV on Ni and 1.4 eV on Ti)", "program": "dft", "known_error": "On oxides and halides with a U in our tests, it missed measured formation enthalpies by 0.03 eV per atom and volumes by 1% on average. Its competing phases and elements may have used any of our builds. Put on one zero, their energies agreed within 0.13 meV per atom in nine of ten, but about one magnetic run in fifty ended in another state."}, "notes": ["A learned potential took the relaxation's first steps, and DFT finished it. No distortion of lower symmetry was looked for, except any that an order of spins or orbitals brings, so the crystal may be unstable against one.", "The hull is built from a list of measured and predicted phases of these elements, in the same method. Most of those were relaxed by a learned potential and then loosely by DFT, which in a few left the potential's cell as it was.", "The energies of the metals with a U, and of O₂, F₂ and Cl₂, each have a shift that is fitted to measured formation enthalpies.", "A label such as O1 counts that element's sites, in the structure's order.", "The formation energy is relative to hcp Zn, Ni's fitted energy, Ti's fitted energy and O₂'s fitted energy.", "Our list of phases has no other structure of this formula, so none was compared.", "Its gap is called direct or indirect in the zone of the magnetic cell, which is twice as large as the crystal's primitive cell and folds its bands.", "In our tests on oxides of divalent Mn or Ni, the gap in r²SCAN with a U was mostly too narrow, by up to 1.8 eV.", "r²SCAN+U can choose the wrong magnetic order, or give one to a crystal that really has none."], "structure": {"cell": {"a": 5.955, "c": 8.371}, "sites": [["Zn", "4c", 0.2508, 0.2508, 0.375], ["Ni", "4a", 0, 0.2498, 0], ["Ti", "4b", 0.5, 0.2347, 0], ["O", "8d", 0.0236, 0.261, 0.7529], ["O", "8d", 0.2622, 0.4836, 0.9842]], "relaxed_in": "r²SCAN+U (U = 2.4 eV on Ni and 1.4 eV on Ti)", "before_relaxation": {"source": "a guess, made by putting other elements into another crystal's structure, and relaxing or resizing it with learned potentials", "space_group": "P4_122", "cell": {"a": 5.948, "c": 8.339}, "sites": [["Zn", "4c", 0.2499, 0.2499, 0.375], ["Ni", "4a", 0, 0.2517, 0], ["Ti", "4b", 0.5, 0.2346, 0], ["O", "8d", 0.024, 0.2592, 0.7535], ["O", "8d", 0.2619, 0.4837, 0.9851]]}}, "values": {"formation_energy_eV_per_atom": -2.29, "energy_above_hull_meV_per_atom": 0, "band_gap_eV": 2.8, "gap_is_direct": false, "least_direct_gap_eV": 2.87, "density_g_per_cm3": 5.28, "volume_Å3_per_atom": 10.6, "magnetic_order": "antiferromagnetic", "kind_of_order_is_decided_in_this_method": true, "net_moment_μB_per_formula_unit": 0.0, "dimensions_of_bonding": 3, "is_polar": false, "nearest_neighbours_Å": {"Ti–O": 1.9, "Zn–O": 1.95, "Ni–O": 2.06}, "neighbours": {"Zn": "4 O (2 at 1.95 and 2 at 1.97 Å) [ZnO₄ tetrahedron]", "Ni": "6 O (2 at 2.06, 2 at 2.07 and 2 at 2.10 Å) [NiO₆ octahedron, angles 82 to 98°]", "Ti": "6 O (2 at 1.90, 2 at 1.97 and 2 at 2.05 Å) [TiO₆ octahedron, angles 81 to 97°]", "O1": "1 Ti at 1.90 Å, 1 Zn at 1.95 Å and 2 Ni at 2.06 and 2.07 Å", "O2": "2 Ti at 1.97 and 2.05 Å, 1 Zn at 1.97 Å and 1 Ni at 2.10 Å"}, "shortest_distances_of_other_pairs_Å": {"Ni–Ti": 2.92, "Ni–Ni": 2.97, "Ti–Ti": 3.06, "Zn–Ti": 3.41, "Zn–Ni": 3.48, "Zn–Zn": 3.63}, "lowest_mixture_of_other_formulas": [{"formula": "Zn2Ti3O8", "space_group": "P4_332", "share_of_atoms": 0.619, "formation_energy_eV_per_atom": -2.825, "structure_is_from": "the Materials Project"}, {"formula": "NiO", "space_group": "Fm-3m", "share_of_atoms": 0.286, "formation_energy_eV_per_atom": -1.234, "structure_is_from": "the Materials Project"}, {"formula": "ZnO", "space_group": "P6_3mc", "share_of_atoms": 0.095, "formation_energy_eV_per_atom": -1.71, "structure_is_from": "the Materials Project"}], "energy_above_that_mixture_meV_per_atom": -25}, "notes_on_the_results": {"notes": ["Through its 4 O, Zn shares corners with 6 Ni and 6 Ti. Through its 6 O, Ni shares edges with 2 Ni and 4 Ti, and corners with 6 Zn. Through its 6 O, Ti shares edges with 4 Ni and 2 Ti, and corners with 6 Zn.", "The relaxed crystal is itself among the listed phases, one built by analogy with a form of ZnNiGeO₄.", "Occupations of the d shells' natural orbitals, out of 1 for each spin, with U = 2.4 eV on Ni and 1.4 eV on Ti: Ni, majority 1.00 × 3, 0.99 × 2 and minority 0.99 × 3, 0.16, 0.15; Ti, 0.30 × 2, 0.17, 0.16 × 2 in both spins."]}, "run_times": {"relaxation_and_ground_state": ["The learned potential PET-OMat, first guess at the structure, which DFT may not use (28 atoms): 10 s on 4 vCPUs (AMD EPYC).", "r²SCAN+U single point, 5 runs (28 atoms): from 16 s (36 k-points, light settings) to 32 s (36 k-points, spin-polarised, light settings) on 4 vCPUs (AMD EPYC), summing to 2.0 min.", "r²SCAN+U single point, 8 runs (spin-polarised): from 14 s (28 atoms, 36 k-points, light settings) to 57 s (56 atoms, 96 k-points) on 16 vCPUs (AMD EPYC), summing to 3.4 min.", "r²SCAN+U relaxation (28 atoms, 36 k-points, spin-polarised, 5 steps): 23 s on 16 vCPUs (AMD EPYC).", "r²SCAN+U single point with band energies, 3 runs (56 atoms, 96 k-points, spin-polarised): from 83 s (bands at 18 k-points) to 2.3 min (bands at 53 k-points) on 16 vCPUs (AMD EPYC), summing to 5.5 min.", "Together these used 2.6 vCPU-hours."]}}